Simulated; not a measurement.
{"formula": "Tl2YAcSe4", "space_group": "P2/m", "property": "spin–orbit splittings at the band edges", "method": {"name": "r²SCAN with spin–orbit coupling", "program": "dft", "known_error": "In our tests on 11 semiconductors with no atom heavier than tellurium, r²SCAN's split-off energies were typically 5% under the measured ones (in Carrier and Wei, arXiv:cond-mat/0403409), while its gaps are usually too narrow, and its spin splittings have had only one test against measurement (Sakano et al., arXiv:1205.3005)."}, "notes": ["The bands, and so the gap, were made self-consistent with spin–orbit coupling, with no atom moved.", "The crystal has an inversion, which with time reversal keeps every level twofold, so no band's spins are split.", "Coordinates of k are in the reciprocal axes of the conventional cell.", "The remaining notes are on the crystal's structure and ground state.", "The gap in r²SCAN+rVV10 is typically 20 to 30% too narrow, by our tests."], "structure": {"cell": {"a": 7.536, "b": 4.337, "c": 8.039, "beta": 108.04}, "sites": [["Tl", "1a", 0, 0, 0], ["Tl", "1e", 0.5, 0.5, 0], ["Y", "1f", 0, 0.5, 0.5], ["Ac", "1g", 0.5, 0, 0.5], ["Se", "2m", 0.2198, 0, 0.7094], ["Se", "2n", 0.2421, 0.5, 0.2828]], "relaxed_in": "r²SCAN+rVV10", "starting_structure": "a calculated one from the Alexandria database"}, "values": {"r²SCAN_gap_without_the_coupling_eV": 1.65, "r²SCAN_gap_with_the_coupling_eV": 1.6, "valence_top_at": "zone-boundary point k = (0, 0, 0.5)", "conduction_bottom_at": "near k = (0.41, 0.42, −0.42)", "valence_spin_splitting_meV": 0, "valence_spin_splitting_coefficient_α_eV_Å": 0, "conduction_spin_splitting_meV": 0, "conduction_spin_splitting_coefficient_α_eV_Å": 0}, "ground_state": {"method": "r²SCAN+rVV10", "program": "dft", "energy_above_hull_meV_per_atom": 37, "magnetic_order": "none"}, "notes_on_the_results": {"notes": ["Without the coupling, neither edge is a threefold level that lies clear of the other bands, so no split-off energy is given."]}, "run_times": {"this_property": ["r²SCAN single point, 2 runs (8 atoms): 17 s (36 k-points) and 77 s (144 k-points) on 4 vCPUs (Intel Xeon).", "r²SCAN single point with band energies, 2 runs (8 atoms, 36 k-points): 48 s (bands at 30 k-points) and 91 s (bands at 101 k-points) on 4 vCPUs (Intel Xeon).", "r²SCAN+SOC single point with band energies (8 atoms, 36 k-points, with a search for the band edges over many further k-points): 7.1 min on 16 vCPUs (Intel Xeon).", "Together these used 2.1 vCPU-hours."]}}